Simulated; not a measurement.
{"formula": "FeNbMo2Se8", "space_group": "Pmm2", "property": "Bader charges", "method": {"name": "r²SCAN+rVV10, with Bader's analysis of the density", "program": "our DFT code", "known_error": "In our tests on over 100 crystals, our DFT code's and VASP's mean charges of an element differed by 0.01 e in the median, and by about 0.3 e at most, in perchlorates, where our DFT code's match a calculation with all the electrons."}, "notes": ["Sites are numbered by element in the order of the structure's list, and are given only where an element's atoms differ by 0.05 e or more.", "A Bader charge is not an oxidation state: in a salt it's usually smaller, and in an alloy it also counts how the atoms share the space.", "Our own script averages the atoms' charges, and gives any maximum of the density on a bond between two like atoms of a non-metal or metalloid to those atoms.", "Electrons between the atoms, as in an electride, count as an atom's unless the density has a maximum there.", "The remaining notes are on the crystal's structure and ground state.", "Without a U, r²SCAN+rVV10 can turn an insulating sulfide or selenide with moments into a metal, as r²SCAN did GaV₄S₈ in our tests, though most such metals had no gap in HSE06 either.", "r²SCAN+rVV10 can give a metal moments that are too large, or that the real one lacks, and can choose the wrong order."], "caution": "The crystal's structure or ground state is in some doubt; see the notes after the results.", "structure": {"cell": {"a": 3.352, "b": 12.948, "c": 5.73}, "sites": [["Fe", "1a", 0, 0, 0], ["Nb", "1c", 0.5, 0, 0.4944], ["Mo", "1b", 0, 0.5, 0.3216], ["Mo", "1d", 0.5, 0.5, 0.8217], ["Se", "2g", 0, 0.128, 0.3184], ["Se", "2g", 0, 0.3727, 0.9872], ["Se", "2h", 0.5, 0.1192, 0.8472], ["Se", "2h", 0.5, 0.3725, 0.4879]], "relaxed_in": "r²SCAN+rVV10", "starting_structure": "a calculated one, made by putting other elements into a structure from the Materials Project or the Crystallography Open Database and relaxing it with the learned potential PET-OMat"}, "values": {"mean_charges_e": {"Fe": 0.68, "Nb": 1.57, "Mo": 1.07, "Se": -0.55}, "charges_of_unlike_sites_e": {"Se1": -0.63, "Se2": -0.53, "Se3": -0.5, "Se4": -0.54}, "mean_basin_volumes_Å3": {"Fe": 10.8, "Nb": 13.1, "Mo": 13.9, "Se": 24.6}}, "ground_state": {"method": "r²SCAN+rVV10", "program": "our DFT code", "energy_above_hull_meV_per_atom": 46, "magnetic_order": "ferromagnetic", "kind_of_order_is_decided_in_this_method": false}, "notes_on_the_results": {"notes": ["The remaining notes are on the crystal's structure and ground state.", "The magnetic order is undecided, since the lowest states are too close to rank with confidence."]}, "run_times": {"this_property": ["Our DFT code, r²SCAN+rVV10 single point with Bader charges (12 atoms, 384 k-points, spin-polarised): 2.2 min on 16 vCPUs (AMD EPYC)."]}}